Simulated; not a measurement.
{"formula": "TlMoH2Cl8", "space_group": "P-1", "property": "effective masses", "method": {"name": "r²SCAN+U+rVV10 without spin–orbit coupling or phonons, as the bare bands' conductivity masses, averaged over each edge's carriers at 300 K", "program": "The DFT code and BoltzTraP2 26.3.1", "known_error": "We have no test on magnets, whose masses depend strongly on the functional and the U."}, "notes": ["A carrier's mass is the harmonic mean over directions.", "The distance to the next band is the least at one k-point, among the states within 0.1 eV of the edge.", "A density-of-states mass is that of one band with both spins which would hold as many carriers.", "Spin–orbit coupling on its heavy atoms can change the masses markedly.", "The moments are held in their order, which a real crystal may have lost at 300 K. Another order, even of nearly the same energy, can halve or double a heavy mass.", "These masses can depend strongly on the U, and with the same U two codes differed by a quarter in one of our tests. Real carriers in such a crystal may hop as small polarons, which are left out.", "Coordinates of k are in the reciprocal axes of the conventional cell.", "The remaining notes are on the crystal's structure and ground state.", "r²SCAN+U+rVV10 can choose the wrong magnetic order, or give one to a crystal that really has none."], "caution": "The crystal's structure or ground state is in some doubt; see the notes after the results.", "structure": {"cell": {"a": 6.265, "b": 5.984, "c": 7.616, "alpha": 77, "beta": 84.68, "gamma": 79.66}, "sites": [["Tl", "1a", 0, 0, 0], ["Mo", "1g", 0, 0.5, 0.5], ["H", "2i", 0.4073, 0.3785, 0.1905], ["Cl", "2i", 0.2037, 0.1345, 0.5583], ["Cl", "2i", 0.3033, 0.6512, 0.3368], ["Cl", "2i", 0.1091, 0.5588, 0.7714], ["Cl", "2i", 0.4518, 0.2037, 0.1082]], "relaxed_in": "r²SCAN+U+rVV10 (U = 2.7 eV on Mo)", "starting_structure": "a calculated one from the Alexandria database"}, "values": {"electron_mass_mₑ": 2.0, "electron_masses_by_direction_mₑ": {"at 3° from [01−1]": 0.98, "at 15° from [011]": 2.6, "at 4° from a": 9.3}, "electron_density_of_states_mass_mₑ": 1.9, "effective_density_of_conduction_states_at_300_K_per_cm3": 6.3e+19, "conduction_bottom_at": "zone-boundary point k = (0.5, 0.5, 0)", "distance_to_the_next_conduction_band_of_its_spin_eV": 0.14, "distance_to_the_conduction_bottom_of_the_other_spin_eV": 0.76, "hole_mass_mₑ": 2.9, "hole_masses_by_direction_mₑ": {"at 3° from c": 1.9, "at 22° from a": 2.6, "at 21° from the normal to the ac plane": 7.5}, "hole_density_of_states_mass_mₑ": 2.3, "effective_density_of_valence_states_at_300_K_per_cm3": 8.7e+19, "valence_top_at": "zone-boundary point k = (0, 0.5, 0.5)", "distance_to_the_next_valence_band_of_its_spin_eV": 0.5, "distance_to_the_valence_top_of_the_other_spin_eV": 0.6}, "ground_state": {"method": "r²SCAN+U+rVV10", "program": "dft", "energy_above_hull_meV_per_atom": 73, "magnetic_order": "ferromagnetic"}, "notes_on_the_results": {"notes": ["The remaining notes are on the crystal's structure and ground state.", "The crystal's relaxation moved far from the starting structure.", "The crystal's strongest bonds, judged by their lengths, formed chains before its relaxation, and now form a three-dimensional network.", "The gap in r²SCAN+U+rVV10 may be too narrow, but a U on Mo or W can also open a gap in a crystal that is really a metal."]}, "run_times": {"this_property": ["r²SCAN+U+rVV10 single point with band energies, 5 runs (12 atoms, 144 k-points, spin-polarised): from 24 s (bands at 290 k-points) to 80 s (bands at 320 k-points) on 16 vCPUs (Intel Xeon), summing to 4.4 min.", "BoltzTraP2, band interpolation and Boltzmann transport (12 atoms, 3 bands, 617 irreducible k-points): 7 s on 4 vCPUs (Intel Xeon).", "Together these used 71 vCPU-minutes."]}}